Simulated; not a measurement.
{"formula": "Ba2AcMoO6", "space_group": "P2_1/c", "property": "magnetic ordering temperature, exchange couplings and magnons", "method": {"name": "r²SCAN+U (U = 2.7 eV on Mo) fit to collinear orders' energies, with a classical Monte Carlo", "program": "The DFT code and UppASD 6.0.2", "known_error": "On oxides and fluorides with a U it was mostly too low, and came within a quarter of the measured ordering temperature for 7 of 9 in our first test but only 1 of 11 in a second, where it gave 0.1 to 2 times the measured one, and it was far too high for a ferromagnetic iodide."}, "notes": ["These values belong to the calculated collinear order, which may well not be the real one, and another order would have others.", "The couplings are from the energies of collinear orders, with the relaxed crystal held. 17 runs were made, in cells of up to 40 atoms. The k-meshes have 32 to 60 points.", "The Curie–Weiss temperature is much rougher than an ordering temperature, and can have the wrong sign where couplings compete.", "A coupling's neighbours are the number of such pairs that an atom of its first site has, on average.", "With the same couplings, quantum spins S would have mean-field and Curie–Weiss temperatures (S + 1)/S times as large as these classical ones.", "With a U the couplings and magnons may still be too strong. Classical spins order too low, which can hide that in the temperature.", "The values leave out spin–orbit coupling.", "The remaining notes are on the crystal's structure and ground state.", "The gap in r²SCAN+U may be too narrow, but a U on Mo or W can also open a gap in a crystal that is really a metal.", "r²SCAN+U can choose the wrong magnetic order, or give one to a crystal that really has none.", "A U can give moments to a compound with one d electron that really has none, as it does the metal SrVO₃, and VO₂, whose ions really pair."], "caution": "Some of these results are doubtful; see the notes after them.", "structure": {"cell": {"a": 6.176, "b": 6.129, "c": 10.652, "beta": 124.67}, "sites": [["Ba", "4e", 0.257, 0.0251, 0.7537], ["Ac", "2a", 0, 0, 0], ["Mo", "2d", 0.5, 0, 0.5], ["O", "4e", 0.2028, 0.0152, 0.2753], ["O", "4e", 0.2883, 0.6857, 0.0354], ["O", "4e", 0.3498, 0.2364, 0.0396]], "relaxed_in": "r²SCAN+U (U = 2.7 eV on Mo)", "starting_structure": "a calculated one from the Alexandria database"}, "values": {"curie_temperature_K": 5.6, "mean_field_temperature_K": 9.8, "curie_weiss_temperature_K": 9.8, "model_keeps_the_order": true, "magnon_bandwidth_meV": 17, "mean_spins_with_what_they_induce_μB": {"Mo": 1.0}, "chief_couplings": [{"pair": "Mo–Mo", "distance_Å": 6.13, "neighbours": 2, "J_meV": -0.18}, {"pair": "Mo–Mo", "distance_Å": 6.14, "neighbours": 4, "J_meV": 0.54}, {"pair": "Mo–Mo", "distance_Å": 6.18, "neighbours": 2, "J_meV": -0.05}, {"pair": "Mo–Mo", "distance_Å": 6.2, "neighbours": 4, "J_meV": 0.5}, {"pair": "Mo–Mo", "distance_Å": 8.7, "neighbours": 2, "J_meV": -0.3}, {"pair": "Mo–Mo", "distance_Å": 8.76, "neighbours": 2, "J_meV": -0.27}]}, "ground_state": {"method": "r²SCAN+U", "program": "dft", "energy_above_hull_meV_per_atom": 51, "magnetic_order": "ferromagnetic", "kind_of_order_is_decided_in_this_method": false}, "notes_on_the_results": {"notes": ["They are fitted to E = −Σ J e·e over pairs of unit vectors, so a positive J favours parallel spins. There are 6 couplings, out to 8.8 Å, which take in those of longer bonds. The fit has no separate term for one bond within that reach, at 8.70 Å, so its coupling is either missing or taken in by others. The fit misses the energies by 0.02 meV per spin, where those energies span 4.2 meV per spin.", "All of one atom's couplings add up to: Mo +2.54 meV.", "In the model this order is stable against every small turn, so no spiral, canting or other order lies lower.", "The order's stiffness depends on distant couplings, which stand in for all longer ones, so the Monte Carlo's figure is rough. Couplings that oppose this order cancel 39% of those that favour it. The Monte Carlo's figure is sensitive to errors in that share.", "The magnons are from linear spin-wave theory without anisotropy, and the stiffness D of ħω = Dq² is 11 meV Å², the geometric mean of three principal values that run from 3.1 to 38. That is an exchange stiffness A of 0.03 pJ/m. But the long waves depend too much on distant couplings for that to be given as a value.", "The remaining notes are on the crystal's structure and ground state.", "Started from a learned potential's guess instead, DFT relaxes the crystal into another form, with space group C2/m and 16.58 Å³ per atom, which is 3 meV per atom lower.", "The magnetic order is undecided, since the lowest states are too close to rank with confidence.", "The gap depends on the order: in r²SCAN+U and on the same k-points, another state, with opposed spins and no net moment, has a gap that is 0.22 eV wider."]}, "run_times": {"this_property": ["r²SCAN+U single point, 17 runs (spin-polarised): from 37 s (20 atoms, 60 k-points) to 2.4 min (40 atoms, 32 k-points) on 16 vCPUs (Intel Xeon), summing to 27 min.", "UppASD, classical Heisenberg Monte Carlo temperature scan with the model's ground state and spin waves (2 spins and 16 couplings per cell, supercells of some thousands of spins): 20 s on 16 vCPUs (AMD EPYC).", "Together these used 7.4 vCPU-hours."]}}